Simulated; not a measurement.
{"formula": "Li2ZnGe", "space_group": "F-43m", "property": "elastic stiffness", "method": {"name": "r²SCAN, from the stresses under strains of about 1% with the atoms relaxed, at 0 K", "program": "dft", "known_error": "In our tests of r²SCAN on semiconductors and insulators without moments, the bulk modulus was typically 6% from the measured one (167 crystals), and the shear modulus 4%, mostly too high (57). The strained cells have tetrahedra with Blöchl's correction."}, "notes": ["The constants are the independent ones, in Voigt's notation.", "The first three moduli are a polycrystal's, as Hill's means of Reuss's and Voigt's bounds, and they give the sound speeds and the Debye temperature. The hydrostatic bulk modulus is a single crystal's, in the limit of zero pressure. The minimum conductivity is Cahill's estimate of what vibrations alone would carry in the same solid fully disordered, at high temperature, and isn't the crystal's.", "An elastically stable crystal can still have unstable vibrations.", "The remaining notes are on the crystal's structure and ground state.", "A real form can lie above another if it is made at high pressure or temperature. DFT can also misrank two forms, as r²SCAN puts rutile above anatase, and hcp Co above bcc."], "caution": "The crystal's structure or ground state is in some doubt; see the notes after the results.", "structure": {"cell": {"a": 6.099}, "sites": [["Li", "4a", 0, 0, 0], ["Li", "4c", 0.25, 0.25, 0.25], ["Zn", "4b", 0.5, 0.5, 0.5], ["Ge", "4d", 0.75, 0.75, 0.75]], "relaxed_in": "r²SCAN", "starting_structure": "a measured one from the Crystallography Open Database"}, "values": {"bulk_modulus_GPa": 56.2, "shear_modulus_GPa": 48.9, "young_modulus_GPa": 114, "poisson_ratio": 0.16, "elastically_stable": true, "elastic_constants_GPa": {"C11": 95.0, "C12": 36.7, "C44": 69.1}, "density_g_per_cm3": 4.45, "hydrostatic_bulk_modulus_GPa": 56.2, "bulk_modulus_bounds_GPa": [56.2, 56.2], "shear_modulus_bounds_GPa": [44.6, 53.1], "universal_anisotropy_index": 0.95, "bulk_over_shear_modulus": 1.15, "young_moduli_along_x_y_z_GPa": [74.5, 74.5, 74.5], "linear_compressibilities_along_x_y_z_per_TPa": [5.94, 5.94, 5.94], "longitudinal_sound_speed_km_per_s": 5.22, "transverse_sound_speed_km_per_s": 3.31, "mean_sound_speed_km_per_s": 3.65, "debye_temperature_K": 448, "minimum_lattice_thermal_conductivity_W_per_m_K": 1.1}, "measured": ["Measured on Li2ZnGe (low-temperature β, Li2ZnSi type, P-3m1): density 3.77 g/cm³ (X-ray density, X-ray diffraction)."], "ground_state": {"method": "r²SCAN", "program": "dft", "energy_above_hull_meV_per_atom": 25, "magnetic_order": "none"}, "notes_on_the_results": {"notes": ["The remaining notes are on the crystal's structure and ground state.", "The crystal lies 25 meV per atom above another structure of this formula, one from the Materials Project in space group P-3m1.", "In r²SCAN, a gap as narrow as this crystal's is often half the real one, or less."]}, "run_times": {"this_property": ["r²SCAN relaxation in a fixed cell for the elastic constants, 2 runs (4 atoms, 17×17×17 k-mesh, 4 steps): 13 to 15 s each on 16 vCPUs (AMD EPYC)."]}}